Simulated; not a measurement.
{"material": "amorphous SiO₂/largely crystalline HfO₂ with an oxide layer of 75% Nb and 25% Mg", "family": "dipole layers between amorphous silica and largely crystalline hafnia", "design": {"dopant": "Mg", "codopant": "Nb", "share": 75}, "added_cations_1e14_per_cm2": {"Mg": 1.81, "Nb": 5.44}, "method": "Learned potentials made this structure. NEP89 quenched the two films, and PET-MAD relaxed them, and then, with every mass set to 25 u, melted the middle of the stack at 5000 K, held it at 3200 K for 4.5 ps, cooled it to 1400 K in 9 ps and then to 100 K, and relaxed it. r²SCAN at 500 eV (PAW, Γ point, dipole correction) then relaxed it for up to 12 steps, towards 0.12 eV/Å. Atoms tagged 0 stayed where the potentials put them, and those tagged 2 moved as one body. The undoped stacks' and crystalline oxides' values were calculated beforehand in the DFT code, with the same PAW files. A threshold shift is the vacuum step of a blank, which is the same stack with a layer of HfO₂, less this stack's.", "check_against_measurements": "This method missed its check: for six elements, differences between mean shifts were 0.32 V off, where 0.25 was allowed and predicting no change gives 0.44. That supports a large change's direction, and not its size. The other quantities are unchecked. No measured shift was compared for Nb.", "limits": "There is no silicon channel, gate metal or fixed charge, and the layer was put at the interface by hand. The potentials have no explicit long-range electrostatics. PET-MAD's energies favour large dipoles more than r²SCAN's do, so it probably exaggerates differences between layers. The slab's free faces can set its gap. The melt's height is fixed by an assumed volume for each oxide, which the added thickness mostly repeats.", "note": "This is one small glass. Its step scatters from glass to glass by 0.6 to 1.2 V, depending on the layer, so only the mean of many is a prediction. A state's shares are as the DFT code divides it among the atoms, and another division would give other shares.", "zero_of_the_shifts": "The blank only adds HfO₂ to HfO₂, which should shift nothing, yet its vacuum step lies 0.26 ± 0.05 V from that of the stack with no layer, for an unknown cause. So the zero of these shifts is unsure by about that much, and those from the blank were mostly more negative than the measured ones. This layer's mean shift is negative from the blank and positive from the stack with no layer, so the calculation doesn't show which way it moves a threshold.", "threshold_shift_of_all_cells_V": {"mean": -0.23, "standard_error": 0.07, "cells": 128, "mean_from_the_stack_with_no_layer": 0.035}, "r2SCAN": {"vacuum_step_hafnia_less_silica_eV": -1.508, "slab_gap_eV": 2.46, "highest_filled_state_shares": {"O": 0.94, "Si": 0.04, "Hf": 0.0, "Nb": 0.01, "Mg": 0.01}, "lowest_empty_state_shares": {"O": 0.31, "Si": 0.0, "Hf": 0.03, "Nb": 0.65, "Mg": 0.0}, "threshold_shift_V": 0.592, "largest_force_left_eV_per_angstrom": 0.067, "dopants": {"Mg": {"effective_coordination_number": 3.1, "oxygen_bond_angstrom": 1.951, "share_of_its_oxygens_on_Si": 0.67, "share_of_its_oxygens_on_Hf": 0.17}, "Nb": {"effective_coordination_number": 4.75, "oxygen_bond_angstrom": 1.928, "share_of_its_oxygens_on_Si": 0.12, "share_of_its_oxygens_on_Hf": 0.72}}, "Si_O_Si_bridges": 45, "oxygens_on_one_Si": 6, "O_O_bonds": 0}, "structure_from_the_learned_potentials": {"cell_angstrom": [10.5, 10.5, 30.0], "elements": "O O O O O O O O O O Si O O Si O Si O Si Si Si O O Si O Si Si O O O O O O O O O Si Si Si Si O O O O Si Si Si Si O O O O O O Si O Si Si Si O Si Si O O O Si O O O O O O O O O Hf O O Hf O O O O Hf Hf O Hf Hf O O O O O O O Hf Hf Hf O O O Hf O O O O Hf O O O O O Hf Hf O O O O Hf O O O Hf Hf O O Hf Hf O O O Hf O Hf O O Hf Hf O Hf O Hf O O O O O Nb Nb O O Nb O O O O O Mg Nb Nb O O Mg O O O Nb O O O", "tags": "1111110101100110011011001100011111101000000011001010110101000101010000002122121222221111211211111221122111122212122222112121221122222111112122111111111111111111111111111", "positions_angstrom": [[1.941, 4.716, 12.244], [2.779, 3.022, 16.504], [9.587, 10.192, 11.236], [1.419, 0.358, 10.056], [10.144, 4.451, 10.906], [10.281, 3.767, 13.478], [4.453, 9.65, 7.041], [9.508, 0.428, 13.967], [8.537, 1.467, 6.592], [8.944, 6.668, 11.339], [3.467, 5.145, 11.846], [7.376, 3.233, 5.279], [0.946, 4.693, 7.281], [3.962, 2.363, 12.528], [5.648, 10.375, 10.679], [6.876, 3.673, 9.203], [5.668, 2.308, 6.804], [5.795, 10.419, 12.284], [1.78, 1.882, 10.425], [7.638, 4.477, 6.32], [7.568, 4.68, 10.254], [6.944, 2.122, 9.743], [7.037, 1.801, 6.065], [3.736, 7.984, 9.1], [10.046, 4.871, 14.632], [10.392, 10.281, 9.841], [4.227, 7.091, 6.693], [0.634, 2.072, 6.873], [2.06, 8.692, 7.174], [8.892, 8.503, 13.155], [4.432, 3.942, 12.332], [3.694, 5.631, 10.326], [7.331, 10.424, 12.638], [0.806, 2.314, 11.641], [9.186, 6.068, 13.999], [10.15, 5.696, 7.305], [9.615, 7.133, 12.782], [1.544, 3.213, 7.61], [5.978, 0.838, 9.452], [6.539, 0.26, 5.688], [0.088, 8.867, 9.007], [5.784, 6.479, 8.67], [7.687, 3.846, 7.818], [4.573, 2.698, 7.93], [5.106, 7.505, 12.61], [4.664, 6.838, 9.769], [0.469, 8.68, 7.425], [9.09, 5.178, 6.18], [5.496, 7.301, 11.067], [5.279, 3.87, 8.845], [6.104, 6.755, 13.615], [10.352, 9.984, 6.649], [3.24, 2.016, 11.113], [8.916, 10.086, 12.781], [9.738, 0.863, 8.779], [0.528, 3.82, 12.068], [5.798, 6.813, 7.063], [9.026, 5.438, 10.31], [4.536, 1.378, 8.886], [9.944, 0.983, 7.179], [3.575, 8.362, 7.511], [3.688, 6.538, 12.804], [6.461, 5.6, 6.234], [6.597, 6.099, 17.399], [6.073, 9.755, 6.904], [5.183, 1.341, 12.757], [9.519, 5.755, 8.798], [6.605, 8.215, 6.752], [3.15, 3.108, 7.27], [6.627, 10.364, 8.32], [1.504, 2.949, 9.198], [10.481, 7.232, 6.908], [4.564, 1.37, 22.903], [3.193, 0.539, 17.334], [1.062, 8.091, 24.293], [1.059, 9.344, 22.71], [1.472, 0.15, 15.167], [6.31, 5.506, 23.192], [2.936, 0.037, 21.019], [1.064, 6.619, 22.905], [6.31, 4.131, 24.663], [8.058, 9.346, 22.71], [9.811, 5.508, 23.193], [4.563, 2.839, 24.294], [0.214, 1.944, 17.36], [0.83, 4.152, 20.567], [10.128, 1.354, 19.265], [9.76, 5.264, 21.155], [8.061, 6.622, 22.903], [9.556, 4.039, 15.976], [0.196, 4.475, 18.68], [1.064, 4.093, 22.713], [4.98, 9.094, 12.849], [6.398, 8.093, 20.88], [0.888, 3.879, 16.997], [1.086, 9.018, 20.559], [2.862, 1.097, 19.243], [2.813, 1.691, 24.72], [2.811, 4.132, 24.671], [3.08, 8.079, 17.05], [8.052, 4.031, 20.564], [9.806, 1.693, 24.72], [2.813, 6.943, 24.721], [6.241, 5.383, 21.041], [2.719, 4.978, 20.997], [6.392, 6.762, 19.376], [4.831, 0.304, 19.154], [6.311, 9.383, 24.668], [8.062, 1.374, 22.894], [4.561, 6.621, 22.901], [3.757, 3.006, 19.114], [9.809, 0.257, 23.194], [4.596, 4.172, 20.582], [6.31, 6.94, 24.72], [9.811, 6.942, 24.719], [4.567, 9.346, 22.708], [4.558, 4.094, 22.712], [2.811, 0.257, 23.193], [2.952, 8.047, 20.343], [9.574, 2.766, 20.596], [1.06, 1.369, 22.91], [4.749, 9.318, 20.597], [4.563, 8.091, 24.292], [7.268, 4.862, 15.531], [2.812, 9.384, 24.662], [8.061, 2.841, 24.289], [6.552, 1.606, 18.564], [6.369, 0.073, 21.122], [8.061, 4.098, 22.707], [6.316, 1.69, 24.717], [8.06, 8.091, 24.294], [9.81, 4.134, 24.664], [6.314, 0.254, 23.192], [4.608, 5.533, 18.974], [5.734, 8.064, 16.019], [4.841, 9.617, 17.046], [8.052, 9.469, 20.558], [7.8, 8.254, 18.76], [1.061, 2.842, 24.297], [1.129, 10.38, 19.11], [2.812, 5.504, 23.197], [9.806, 9.384, 24.665], [9.894, 0.03, 21.065], [6.264, 2.92, 20.262], [9.312, 6.378, 17.08], [1.413, 2.296, 19.98], [4.096, 4.115, 17.352], [8.11, 4.802, 17.27], [9.749, 8.204, 20.229], [1.068, 7.525, 18.802], [9.635, 7.856, 18.177], [4.418, 5.348, 15.827], [8.068, 3.138, 18.273], [8.028, 5.505, 19.195], [9.861, 9.263, 17.1], [4.894, 8.163, 18.755], [10.136, 0.266, 15.751], [2.948, 7.084, 18.506], [2.948, 1.05, 15.418], [2.447, 5.324, 17.736], [6.346, 0.358, 17.065], [1.938, 6.374, 13.88], [8.212, 0.55, 19.159], [1.033, 5.258, 15.228], [3.051, 2.239, 13.85], [5.986, 6.318, 15.488], [5.632, 3.131, 17.316], [0.696, 7.197, 12.783], [4.268, 10.322, 15.184]]}, "structure_after_r2SCAN": {"cell_angstrom": [10.5, 10.5, 30.0], "elements": "O O O O O O O O O O Si O O Si O Si O Si Si Si O O Si O Si Si O O O O O O O O O Si Si Si Si O O O O Si Si Si Si O O O O O O Si O Si Si Si O Si Si O O O Si O O O O O O O O O Hf O O Hf O O O O Hf Hf O Hf Hf O O O O O O O Hf Hf Hf O O O Hf O O O O Hf O O O O O Hf Hf O O O O Hf O O O Hf Hf O O Hf Hf O O O Hf O Hf O O Hf Hf O Hf O Hf O O O O O Nb Nb O O Nb O O O O O Mg Nb Nb O O Mg O O O Nb O O O", "tags": "1111110101100110011011001100011111101000000011001010110101000101010000002122121222221111211211111221122111122212122222112121221122222111112122111111111111111111111111111", "positions_angstrom": [[1.943, 4.825, 12.245], [2.742, 3.365, 16.512], [9.553, 10.225, 11.217], [1.399, 0.39, 10.113], [10.116, 4.572, 10.998], [10.358, 3.858, 13.554], [4.453, 9.65, 7.041], [9.504, 0.529, 13.918], [8.537, 1.467, 6.592], [8.862, 6.79, 11.244], [3.469, 5.241, 11.845], [7.376, 3.233, 5.279], [0.946, 4.693, 7.281], [3.96, 2.495, 12.502], [5.642, 10.405, 10.694], [6.876, 3.673, 9.203], [5.668, 2.308, 6.804], [5.769, 10.525, 12.294], [1.754, 1.924, 10.451], [7.638, 4.477, 6.32], [7.565, 4.685, 10.253], [6.945, 2.122, 9.739], [7.037, 1.801, 6.065], [3.736, 7.984, 9.1], [10.042, 5.064, 14.58], [10.389, 10.287, 9.841], [4.227, 7.091, 6.693], [0.634, 2.072, 6.873], [2.06, 8.692, 7.174], [8.803, 8.595, 13.126], [4.463, 4.056, 12.299], [3.702, 5.68, 10.32], [7.303, 10.568, 12.648], [0.786, 2.404, 11.653], [9.133, 6.154, 13.86], [10.15, 5.696, 7.305], [9.542, 7.254, 12.675], [1.544, 3.213, 7.61], [5.978, 0.838, 9.452], [6.539, 0.26, 5.688], [0.088, 8.867, 9.007], [5.784, 6.479, 8.67], [7.687, 3.846, 7.818], [4.573, 2.698, 7.93], [5.095, 7.627, 12.584], [4.681, 6.868, 9.768], [0.469, 8.68, 7.425], [9.09, 5.178, 6.18], [5.502, 7.386, 11.054], [5.279, 3.87, 8.845], [6.102, 6.926, 13.61], [10.352, 9.984, 6.649], [3.22, 2.108, 11.112], [8.879, 10.178, 12.757], [9.738, 0.863, 8.779], [0.539, 3.91, 12.103], [5.798, 6.813, 7.063], [8.994, 5.491, 10.305], [4.536, 1.378, 8.886], [9.944, 0.983, 7.179], [3.575, 8.362, 7.511], [3.681, 6.655, 12.773], [6.461, 5.6, 6.234], [6.63, 6.562, 17.374], [6.073, 9.755, 6.904], [5.15, 1.45, 12.74], [9.519, 5.755, 8.798], [6.605, 8.215, 6.752], [3.15, 3.108, 7.27], [6.627, 10.364, 8.32], [1.504, 2.949, 9.198], [10.481, 7.232, 6.908], [4.532, 1.839, 22.86], [3.165, 0.867, 17.334], [1.029, 8.56, 24.25], [1.027, 9.814, 22.666], [1.414, 0.503, 15.176], [6.278, 5.976, 23.149], [2.89, 0.511, 20.99], [1.032, 7.089, 22.862], [6.278, 4.601, 24.62], [8.025, 9.816, 22.667], [9.779, 5.978, 23.15], [4.531, 3.309, 24.251], [0.155, 2.324, 17.321], [0.791, 4.635, 20.509], [10.08, 1.81, 19.251], [9.737, 5.738, 21.108], [8.028, 7.092, 22.859], [9.515, 4.368, 15.977], [0.037, 4.886, 18.619], [1.032, 4.563, 22.67], [4.943, 9.206, 12.856], [6.359, 8.557, 20.847], [0.848, 4.242, 16.999], [1.047, 9.47, 20.53], [2.814, 1.531, 19.207], [2.781, 2.161, 24.677], [2.778, 4.602, 24.628], [3.023, 8.395, 17.018], [8.031, 4.48, 20.517], [9.774, 2.162, 24.677], [2.781, 7.413, 24.677], [6.216, 5.851, 21.001], [2.688, 5.46, 20.942], [6.375, 7.215, 19.343], [4.786, 0.754, 19.162], [6.278, 9.853, 24.625], [8.029, 1.844, 22.851], [4.529, 7.091, 22.858], [3.759, 3.416, 19.137], [9.776, 0.726, 23.15], [4.581, 4.626, 20.555], [6.278, 7.41, 24.676], [9.779, 7.412, 24.676], [4.535, 9.815, 22.665], [4.526, 4.564, 22.668], [2.778, 0.727, 23.15], [2.92, 8.514, 20.314], [9.57, 3.229, 20.611], [1.028, 1.839, 22.866], [4.708, 9.764, 20.567], [4.53, 8.56, 24.249], [7.217, 5.189, 15.591], [2.779, 9.853, 24.618], [8.029, 3.31, 24.246], [6.481, 2.011, 18.591], [6.345, 0.544, 21.074], [8.029, 4.568, 22.664], [6.284, 2.159, 24.674], [8.028, 8.561, 24.251], [9.777, 4.604, 24.621], [6.281, 0.724, 23.149], [4.608, 5.942, 18.916], [5.655, 8.429, 15.945], [4.829, 9.998, 16.992], [8.022, 9.921, 20.519], [7.775, 8.707, 18.739], [1.029, 3.312, 24.254], [1.084, 10.832, 19.092], [2.78, 5.974, 23.154], [9.774, 9.854, 24.622], [9.859, 0.496, 21.025], [6.236, 3.377, 20.273], [9.326, 6.791, 17.022], [1.383, 2.804, 19.844], [4.054, 4.488, 17.353], [8.14, 5.23, 17.276], [9.711, 8.651, 20.226], [1.03, 7.927, 18.824], [9.61, 8.246, 18.177], [4.367, 5.717, 15.852], [8.015, 3.592, 18.328], [8.037, 5.994, 19.184], [9.847, 9.66, 17.132], [4.845, 8.584, 18.728], [10.077, 0.596, 15.722], [2.915, 7.475, 18.511], [2.886, 1.398, 15.432], [2.386, 5.662, 17.798], [6.307, 0.749, 17.082], [1.901, 6.604, 13.783], [8.176, 1.0, 19.13], [1.005, 5.536, 15.176], [3.036, 2.491, 13.82], [5.95, 6.662, 15.502], [5.577, 3.492, 17.306], [0.624, 7.343, 12.661], [4.219, 10.68, 15.16]]}, "run_times": ["melt and quench of 2 cells with the learned potential PET-MAD, 64 runs (169 atoms): 3,470 to 7,090 s each on 4 vCPUs (AMD EPYC, Intel Xeon).", "r²SCAN relaxation, 128 runs (169 atoms): 114 to 1,054 s each on 16 vCPUs (AMD EPYC, Intel Xeon).", "HSE06 single point, 4 runs (169 atoms): 475 to 845 s each on 16 vCPUs (AMD EPYC, Intel Xeon)."]}